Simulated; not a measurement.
{"formula": "ZnSb2O4", "space_group": "P4_2/mbc", "property": "point defect", "of": {"defect": "Sb on Zn's site"}, "method": {"name": "DD-RSH-CAM supercell at one k-point, with the atoms held where r²SCAN left them after a search in PBEsol, and corrected for its size", "program": "VASP 6.6.1, with our DFT code for the band gap and the permittivities, and pydefect 0.10.1 for the correction"}, "notes": ["Charges from +3 to −1 were calculated, in a supercell of 56 atoms whose images lie 10.4 Å apart. There, at one mean-value k-point, away from Γ, VASP relaxed 19 defect structures with PBEsol, and then, with r²SCAN, the best at each charge that the defect held. A relaxation stops, often at its first step in the second functional, once it is predicted to gain under 4 meV more in the first or 8 meV in the second, and that gain is counted. One that runs out of steps may have up to 50 meV left. The size correction (after Kumagai and Oba) uses a static permittivity of 10.3 to 11.8 by axis.", "Only the nearest neighbours are listed, so longer bonds may be left out.", "In our tests on nine oxides of Zn, Cd or main-group metals, DD-RSH-CAM's gap was always wider than the measured one, by 0.7 eV on average. So this gap may be too wide, and levels may lie nearer one edge or both than is given.", "The remaining notes are on the crystal's structure and ground state.", "The gap in r²SCAN is typically 20 to 30% too narrow, by our tests."], "caution": "Some of these results are doubtful; see the notes after them.", "structure": {"cell": {"a": 8.559, "c": 5.949}, "sites": [["Zn", "4d", 0, 0.5, 0.25], ["Sb", "8h", 0.1633, 0.1782, 0], ["O", "8g", 0.1806, 0.6806, 0.25], ["O", "8h", 0.138, 0.4043, 0]], "relaxed_in": "r²SCAN", "starting_structure": "a measured one from the Crystallography Open Database"}, "values": {"host_band_gap_eV": 4.35, "stable_charges": [3, 1, -1], "transition_levels": [{"charges": "+3/+1", "above_valence_band_eV": 2.7, "below_conduction_band_eV": 1.65}, {"charges": "+1/-1", "above_valence_band_eV": 3.87, "below_conduction_band_eV": 0.48}]}, "ground_state": {"method": "r²SCAN", "program": "our DFT code", "energy_above_hull_meV_per_atom": 0, "magnetic_order": "none"}, "notes_on_the_results": {"notes": ["VASP then ran DD-RSH-CAM on five of the defect's structures and on the perfect cell, with the atoms held. Those are the states that were stable in r²SCAN or might become so, and the hybrid hasn't tested any other charge. The valence-band top is the perfect cell's highest level, moved by r²SCAN's step from its k-point to the true top, and the gap of 4.4 eV is DD-RSH-CAM's by our DFT code. These values leave out spin–orbit coupling, which hardly changes the ground state's gap. DD-RSH-CAM's share of exact exchange falls from 100% at short range to 22% at long range, which is the inverse of the crystal's electronic permittivity, and is half way between at 0.4 Å.", "As the Fermi level rises through the gap, the defect's charge goes from +3 to +1, then −1. (+3/+1) lies 2.70 eV above the valence-band top and 1.65 eV below the conduction-band bottom. It takes more than one electron at once (negative U), and there the charge +2 lies 0.34 eV higher. (+1/−1) lies 3.87 eV above the valence-band top and 0.48 eV below the conduction-band bottom. It takes more than one electron at once (negative U), and there the charge 0 lies 0.16 eV higher.", "Counting from the valence-band top, the study from r²SCAN's energies, in HSE06's gap of 3.6 eV, has (+3/+1) at 1.96 eV; (+1/−1) at 3.18 eV. That puts (+3/+1) 1.67 eV and (+1/−1) 0.45 eV below HSE06's conduction-band bottom.", "At a charge of +3, it has 6 O at 1.97 to 2.08 Å, where Zn had 6 O at 2.07 to 2.19 Å. At a charge of +1, it has 5 O at 2.02 to 2.33 Å, where Zn had 6 O at 2.07 to 2.19 Å (of which 1 O is now 2.79 Å away), and one O atom has moved 0.8 Å away from the defect's site. At a charge of −1, it has 5 O at 2.03 to 2.47 Å, where Zn had 6 O at 2.07 to 2.19 Å (of which 1 O is now 2.77 Å away), and one O atom has moved 1.0 Å away from the defect's site.", "At a charge of −1, DD-RSH-CAM leaves a force of 1.5 eV/Å, net of any in the perfect cell, on an atom, so that state might gain up to some tenths of an eV by relaxing.", "The remaining notes are on the crystal's structure and ground state.", "Learned potentials relaxed some other structures of this formula and put them higher, and DFT didn't calculate them, so one may still be lower."], "on_the_method": {"known_error": "This sort of defect wasn't checked systematically, but donors' levels deeper than 0.1 eV were 0.4 eV from measured ones on average, and anion vacancies' 0.2 eV."}}, "run_times": {"this_property": ["Our DFT code, r²SCAN DFPT permittivity and Born charges with their ground state (28 atoms, 24 k-points, further k-points of its own for the field's response): 31 s on 16 vCPUs (AMD EPYC).", "Our DFT code, RPA@r²SCAN dielectric matrix at one q-point with its ground state (28 atoms, 2 k-points, 1,818 empty bands, 150 eV screening cutoff): 53 s on 16 vCPUs (AMD EPYC).", "Our DFT code, DD-RSH-CAM single point (28 atoms, 16 k-points): 64 s on 16 vCPUs (AMD EPYC).", "Our DFT code, DD-RSH-CAM's screened stand-in single point with band energies (28 atoms, 16 k-points, bands at 2 k-points): 2.0 min on 16 vCPUs (AMD EPYC).", "Our DFT code, r²SCAN single point (28 atoms, 24 k-points): 15 s on 4 vCPUs (AMD EPYC).", "Our DFT code, HSE06 single point with band energies (28 atoms, 16 k-points, bands at 2 k-points): 1.8 min on 16 vCPUs (AMD EPYC).", "Our DFT code, r²SCAN single point with band energies (28 atoms, 54 k-points, bands at 4 k-points): 21 s on 4 vCPUs (AMD EPYC).", "Our DFT code, r²SCAN DFPT Γ-point phonons, permittivity and Born charges with their ground state (28 atoms, 24 k-points, further k-points of its own for the field's response): 74 s on 16 vCPUs (AMD EPYC).", "pydefect, finite-size charge corrections, 24 runs: 2 to 3 s each on 4 vCPUs (AMD EPYC), summing to 63 s.", "Its runs, timed or not, include those on the perfect crystal, and the semilocal search for the defect's structures."]}}